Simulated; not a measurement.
{"formula": "C14H12ClN3OS", "space_group": "P-1", "property": "orbital make-up of the electronic states", "method": {"name": "r²SCAN+rVV10, with Löwdin's projections of the states", "program": "our DFT code", "known_error": "In our tests on 61 crystals, our DFT code and VASP agreed within 0.05 eV on a centre and 1 point on a share nine times in ten, but another choice of orbitals often changes a share by 10 to 60% of itself, and typically moves a centre by 0.1 eV, or by 0.3 for an early metal's d and 0.7 for a metal's p."}, "notes": ["Our DFT code projects the states on free atoms' orbitals, made orthogonal by Löwdin's method, and our own script averages over energy, so counts and shares are approximate.", "A shell's centre is the mean energy of the middle 80% of its filled states, over all its element's atoms, and its marks are the means around their 10% and 90% points. Its count includes its share of the bonds, so a formally empty shell has one too.", "Energies are from the valence-band top, and states are counted down to −12 eV. A shell may have gaps between its marks, so its centre is a mean and needn't be a level. Weight in a distant band can pull a mark far out, and the centre too.", "The shares of the highest filled and the lowest empty state are means over any states that are degenerate with them. Those within 0.3 eV can differ, since a flatter band nearby can outweigh that state.", "The rest of the states lies in shells that aren't named, such as most elements' outer s, or in no orbital, as between the atoms.", "The remaining notes are on the crystal's structure and ground state.", "In a crystal of molecules, the gap in r²SCAN+rVV10 was typically 35 to 45% narrower than by G₀W₀ in our tests."], "caution": "Some of these results are doubtful; see the notes after them.", "values": {"filled_shells": {"C 2p": {"electrons_per_atom": 2.6, "centre_eV": -5.22, "lower_mark_eV": -9.6, "upper_mark_eV": -1.5}, "H 1s": {"electrons_per_atom": 0.6, "centre_eV": -6.09, "lower_mark_eV": -10.0, "upper_mark_eV": -3.6}, "O 2p": {"electrons_per_atom": 4.6, "centre_eV": -3.61, "lower_mark_eV": -6.8, "upper_mark_eV": -1.0}, "N 2p": {"electrons_per_atom": 3.5, "centre_eV": -5.4, "lower_mark_eV": -10.0, "upper_mark_eV": -1.3}, "S 3p": {"electrons_per_atom": 4.4, "centre_eV": -1.41, "lower_mark_eV": -5.0, "upper_mark_eV": 0.0}, "Cl 3p": {"electrons_per_atom": 5.1, "centre_eV": -3.61, "lower_mark_eV": -6.9, "upper_mark_eV": -1.8}}, "shares_within_0.3_eV_of_the_valence_band_top_percent": {"S 3p": 61, "C 2p": 18, "O 2p": 9, "N 2p": 8, "H 1s": 1, "the rest": 2}, "shares_within_0.3_eV_of_the_conduction_band_bottom_percent": {"C 2p": 65, "O 2p": 13, "S 3p": 10, "N 2p": 7, "Cl 3p": 1, "H 1s": 1, "the rest": 4}, "shares_of_the_highest_filled_state_percent": {"S 3p": 73, "O 2p": 13, "N 2p": 6, "C 2p": 5, "H 1s": 1, "the rest": 2}, "shares_of_the_lowest_empty_state_percent": {"C 2p": 65, "O 2p": 12, "S 3p": 10, "N 2p": 7, "Cl 3p": 1, "H 1s": 1, "the rest": 5}}, "structure": {"cell": {"a": 8.138, "b": 8.899, "c": 9.889, "alpha": 80.49, "beta": 65.38, "gamma": 85.59}, "sites": [["C", "2i", 0, 0.3399, 0.176], ["C", "2i", 0.0053, 0.7116, 0.9465], ["C", "2i", 0.0951, 0.7426, 0.6821], ["C", "2i", 0.1015, 0.8419, 0.9256], ["C", "2i", 0.1393, 0.7568, 0.4134], ["C", "2i", 0.1879, 0.92, 0.7809], ["C", "2i", 0.2727, 0.9988, 0.2473], ["C", "2i", 0.2851, 0.0653, 0.7531], ["C", "2i", 0.3036, 0.1981, 0.3914], ["C", "2i", 0.3458, 0.1434, 0.2562], ["C", "2i", 0.3729, 0.3351, 0.3928], ["C", "2i", 0.461, 0.2271, 0.1213], ["C", "2i", 0.4651, 0.638, 0.8785], ["C", "2i", 0.4885, 0.4153, 0.2573], ["H", "2i", 0.0662, 0.3496, 0.9416], ["H", "2i", 0.0337, 0.5841, 0.5814], ["H", "2i", 0.0766, 0.4391, 0.164], ["H", "2i", 0.1126, 0.8816, 0.0192], ["H", "2i", 0.1971, 0.1618, 0.7418], ["H", "2i", 0.2122, 0.1375, 0.4978], ["H", "2i", 0.2338, 0.9254, 0.4716], ["H", "2i", 0.3184, 0.075, 0.8473], ["H", "2i", 0.3369, 0.3794, 0.4972], ["H", "2i", 0.3715, 0.5758, 0.9827], ["H", "2i", 0.4075, 0.0732, 0.6488], ["H", "2i", 0.497, 0.1834, 0.0166], ["O", "2i", 0.2677, 0.9734, 0.1321], ["N", "2i", 0.094, 0.6879, 0.5575], ["N", "2i", 0.1852, 0.8696, 0.661], ["N", "2i", 0.2148, 0.8973, 0.3813], ["S", "2i", 0.0961, 0.6675, 0.2955], ["Cl", "2i", 0.4243, 0.413, 0.7421]], "relaxed_in": "r²SCAN+rVV10", "starting_structure": "a measured one from the Crystallography Open Database"}, "ground_state": {"method": "r²SCAN+rVV10", "program": "our DFT code", "energy_above_hull_meV_per_atom": 232, "magnetic_order": "none"}, "notes_on_the_results": {"notes": ["What a shell has below the lowest energy that is counted, as in the 2s bands of N, O and F, is left out, so its count can be short. That limit may run through a band here, so the marks and centres of H 1s and N 2p may depend on it."]}, "run_times": {"this_property": ["Our DFT code, r²SCAN+rVV10 single point with density of states (64 atoms, 36 k-points, 392-point k-mesh for the density of states): 2.8 min on 16 vCPUs (AMD EPYC)."]}}